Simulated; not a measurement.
{"formula": "TbAl2Ge2", "space_group": "P-3m1", "property": "optical response and colour of a metal", "method": {"name": "r²SCAN", "program": "our DFT code", "known_error": "In our tests on 21 metals, its reflectance near 633 nm missed the measured one by 4 percentage points in the median, but by 19 to 28 in copper, TiN and AuAl₂, and in an earlier test by 38 in VN."}, "notes": ["The spectrum is that of independent particles, without local fields or spin–orbit coupling. The free electrons' damping isn't calculated, but taken as 0.1 eV. The transitions between bands are smeared by 0.1 eV, and their lifetimes, which would smooth peaks and dips, are left out.", "A reflectance is a flat surface's at normal incidence, and the colour is that of its mirror reflection in daylight. They and ε are means over polarisations. The film is free-standing and has that mean ε, and the sunlight is AM1.5G. The sphere is far smaller than the wavelength, and a value for a range is a mean over photon energy.", "The 4f electrons of Tb are held in the core, so every transition from or to them is missing.", "The lowest plasmon is taken as the first energy at which ε₁ rises through zero with an ε₂ under 2, or under 5 if that zero is sharp. The strongest peak of energy loss can lie far higher. Over 8 eV ε₁ often grazes zero, so the plasmon can be many eV wide, and another zero could have counted. Its energy hasn't been tested against measurement.", "The remaining notes are on the crystal's structure and ground state.", "Tb is calculated as trivalent, with its 4f electrons held in the core, so their moment and levels are left out. Its PAW file is pslibrary's, regenerated with an added f projector that was set by agreement with VASP."], "structure": {"cell": {"a": 4.237, "c": 6.667}, "sites": [["Tb", "1a", 0, 0, 0], ["Al", "2d", "1/3", "2/3", 0.3569], ["Ge", "2d", "1/3", "2/3", 0.7397]], "relaxed_in": "r²SCAN", "starting_structure": "a measured one from the Crystallography Open Database"}, "values": {"unscreened_plasma_energy_of_free_electrons_eV": 4.8, "least_unscreened_plasma_energy_over_polarisations_eV": 1.84, "polarisation_of_plasmon_and_onset": "across c", "lowest_plasmon_eV": 15.45, "interband_onset_eV": 0.34, "reflectance_percent": {"450 nm": 46, "550 nm": 44, "633 nm": 43, "650 nm": 44}, "permittivity_at_633_nm": {"ε1": 7.1, "ε2": 14}, "interband_ε2": {"0.5 eV": 8.0, "0.75 eV": 16, "1 eV": 24, "1.25 eV": 14, "1.5 eV": 13, "2 eV": 14, "3 eV": 18, "5 eV": 13}, "colour_CIELAB": {"L*": 72, "a*": 0, "b*": -2, "C*": 2}, "sunlight_absorbed_by_an_opaque_piece_percent": 48, "daylight_through_a_10_nm_film_percent": 28, "width_of_hyperbolic_range_eV": 0.57, "absorption_of_a_small_sphere_in_water_um2_per_um3": {"400 to 700 nm": 11, "700 to 1350 nm": 7.6}, "mean_interband_ε2_from_800_to_2500_nm": 16}, "ground_state": {"method": "r²SCAN", "program": "our DFT code", "energy_above_hull_meV_per_atom": 0, "magnetic_order_without_4f_moments": "none"}, "notes_on_the_results": {"notes": ["The free electrons' plasma energy is 4.80 eV (5.7 across c and 1.8 along c). The plasmon is given for light polarised across c, where the crystal conducts best. That polarisation's ε₁ first rises through zero at 1.39 eV, but with an ε₂ of 11 that is too damped to count as a plasmon. The lowest zero that is sharp, or has little loss, is the plasmon at 15.45 eV.", "Up to 8 eV, the mean ε₂ of the transitions between bands has local peaks of 25 at 1.0 eV, 18 at 3.0 eV and 19 at 4.0 eV. For light polarised across c, the ε₂ of the transitions between bands first reaches 1 at 0.34 eV. A clear window, in which it stays under 1 just above the plasmon, is looked for only where the plasmon lies under 5 eV.", "Between 0.5 and 5 eV, a small sphere of it in water absorbs with its most prominent peak at 1.31 eV, where its cross-section for each volume is 10 μm² per μm³ and ε is −2.7 + 11i for the polarisation that absorbs most. By 5 eV that cross-section has risen further, to 38. The sphere's plasmon needs ε₁ near −3.5 and a small ε₂.", "From 0.33 eV to 0.90 eV the crystal is hyperbolic: ε₁ is negative for one polarisation and positive for another, and in both larger in size than ε₂. The loss matters least at 0.40 eV, where ε is −163 + 51i across c and 20 + 6.2i along c. Its lower end is set by the positive ε₁, and just beyond it ε is 6.9 + 9.5i along c. Its upper end is set by the positive ε₁, and just beyond it ε is 37 + 38i along c."]}, "run_times": {"this_property": ["Our DFT code, r²SCAN single point with independent-particle optics (5 atoms, 700 k-points, 36 empty bands): 7.6 min on 4 vCPUs (AMD EPYC)."]}}